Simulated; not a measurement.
{"title": "Electromigration barriers: the Si vacancy on HfSi2(001)", "crystal": {"formula": "HfSi2", "structure": "C49", "space group": "Cmcm (63)", "r²SCAN conventional cell's edges in Å, and its angles": [3.656, 14.59, 3.641, 90.0, 90.0, 90.0]}, "face": "An ideal cut, bare and relaxed, with no search for a reconstruction or segregation. It has Hf and Si outermost.", "method": "Plane-wave PAW DFT, in a periodic slab of 90 atoms, 9.3 Å thick, with its lowest layers held, about 15 Å of vacuum and a dipole correction, at the perfect crystal's lattice at 0 K, with no spin–orbit coupling or zero-point energy. The learned potential PET-MAD proposed the starting structures, and gives none of the values. Structures and vibrations are r²SCAN's, without spin, with 0.25 eV of Gaussian smearing and k-points about 0.22 Å⁻¹ apart. Energies are single points on an interpolated mesh that is twice as fine, extrapolated from 0.15 eV of smearing to none, each with a search for lower electronic and magnetic states at 0.27 Å⁻¹. PBEsol and RPBE take those structures, scaled to their own volumes of the crystal. The smooth cutoff's middle is 360 eV in r²SCAN and 360 eV in the others.", "lab_check": "This method missed its lab check. The main method differed from 11 measured barriers of a metal's own adatom, on faces of Al, Cu, Ir, Rh and W, by 22% on average (9 too high), and gave no value for 1 more. Our limit for passing is 20%. Vacancies, formation energies and compounds' faces are unchecked.", "our_tests": "In r²SCAN, on pure metals, larger slabs moved 47 defects' easiest barriers on average by 5% of their mean size (0.29 eV at most, and 8 by over 10%), their formation energies by 10% (0.22 eV, and 22), and 39 activation energies by 4% (0.28 eV, and 7). Denser k-points moved barriers and activation energies by under 1% on average, and δD's prefactor by up to twofold. Compounds' faces weren't tested so. A search can miss a lower form or route. ", "about": "As this defect travels it carries 1 Si atom the other way. A migration barrier is the highest saddle of the lowest route found on which the defect advances without end, over the lowest form that has the same atoms, which needn't lie on that route. How much it carries depends on its number too, so the activation energy adds its formation energy, with atoms taken from or given to the bulk. That is an effective energy at 300 °C, with the chemical potentials that the bulk's single defects set at the exact composition. δD is its number per area in equilibrium, with its vibrations' entropy, times its diffusion coefficient and an atom's volume, on a terrace with no steps or thermal expansion. Neither δD nor the activation energy is given where it forms for under 0.15 eV in this slab, since a face with so cheap a defect wouldn't stay as it was cut. Rates are from classical harmonic transition-state theory, with the forms in equilibrium with each other, and are poor for barriers under about 0.15 eV. All methods use r²SCAN's vibrations of all the free atoms, in which any mode under 0.9 THz counts as that, but for a saddle's unstable one. Diffusion is that of a walk on the listed hops. A hop with no prefactor of its own takes that of r²SCAN's limiting one, and a form with no vibrations of its own takes the entropy of r²SCAN's lowest. The walk's count of parallel paths can be threefold off. The temperatures stand for a working chip, an accelerated test and the hottest step in making its wiring, at zero pressure. The current's force isn't calculated here. Lengths are in Å, volumes in Å³, charges in e and moments in μB. Bader charges are rough, and are left out where the program found their basins unstable.", "search": {"about": "The potential tried hops of near atoms of either element into an empty site, and of two in a chain where one alone fell back. The defect had to stay within about 5 Å across, with at most three further misplaced atoms or empty sites, and no deeper than 1.6 Å. That width left out its displaced neighbours. It sought no saddle over 7 eV. r²SCAN screened the likely hops by single points, and refined the lowest routes by climbing-image elastic bands.", "on the potential": {"forms": 34, "elastic bands": 113}, "in r²SCAN": {"single points": 28, "relaxations": 3, "elastic bands": 3}}, "supercell": [[9.1402, -7.2948, 0.0], [9.1402, 7.2948, 0.0], [0.0, 0.0, 24.0]], "top layers of the clean face, in r²SCAN": {"Si": {"mean Bader charge": -0.68}, "Hf": {"mean Bader charge": 1.48}}, "forms, with energies over each method's lowest": [{"form": 1, "energy, eV": {"r²SCAN": 0.0, "PBEsol": 0.0, "RPBE": 0.0}, "in r²SCAN": {"parts": [{"part": "Si vacancy", "site's depth under the top": 0.0, "neighbours": {"Si": "1 at 2.11", "Hf": "2 at 2.83, 2 at 2.86"}, "neighbours in the perfect cell": {"Si": "1 at 2.35", "Hf": "2 at 2.75, 2 at 2.80"}, "neighbours' mean Bader charges": {"Si": -1.24, "Hf": 1.47}}], "structure": {"elements, in order": "Si30Hf15Si29Hf15", "positions": [[12.7962, -3.644, 6.5], [1.828, 0.7756, 6.5], [10.9682, -3.6508, 8.3207], [12.7962, -0.7756, 8.3207], [12.7962, -3.644, 10.1414], [1.828, 0.7756, 10.1414], [7.3121, 3.6508, 6.5], [5.4841, 0.7756, 6.5], [5.4841, 3.644, 8.3207], [16.4523, -0.7756, 8.3207], [7.3121, 3.6508, 10.1414], [5.4841, 0.7756, 10.1414], [10.9682, 3.6508, 6.5], [9.1402, 0.7756, 6.5], [9.1401, 3.644, 8.3207], [1.828, -0.7756, 8.3207], [10.9682, 3.6508, 10.1414], [9.1402, 0.7756, 10.1414], [5.4841, -3.644, 6.5], [12.7962, 0.7756, 6.5], [12.7962, 3.644, 8.3207], [5.4841, -0.7756, 8.3207], [5.4841, -3.644, 10.1414], [12.7962, 0.7756, 10.1414], [9.1401, -3.644, 6.5], [16.4523, 0.7756, 6.5], [7.3121, -3.6508, 8.3207], [9.1401, -0.7756, 8.3207], [9.1401, -3.644, 10.1414], [16.4523, 0.7756, 10.1414], [10.9682, -1.5429, 6.5], [3.6561, 1.5429, 8.3207], [10.9682, -1.5429, 10.1414], [14.6242, -1.5429, 6.5], [7.3121, 1.5429, 8.3207], [14.6242, -1.5429, 10.1414], [9.1401, 5.7519, 6.5], [10.9682, 1.5429, 8.3207], [9.1401, 5.7519, 10.1414], [3.6561, -1.5429, 6.5], [14.6242, 1.5429, 8.3207], [3.6561, -1.5429, 10.1414], [7.3121, -1.5429, 6.5], [9.1402, -5.7519, 8.3207], [7.3121, -1.5429, 10.1414], [10.9644, -3.6366, 11.9531], [12.7961, -0.7576, 11.9947], [12.7964, -3.6218, 13.9073], [1.8279, 0.7688, 13.7725], [10.9492, -3.6894, 15.5311], [5.4878, 3.6583, 11.9533], [16.4616, -0.7767, 11.9686], [7.3113, 3.6457, 13.8511], [5.4842, 0.7683, 13.7723], [5.5031, 3.6053, 15.5312], [16.3701, -0.5195, 15.7346], [9.1482, 3.6609, 11.9553], [1.8291, -0.7804, 11.985], [10.9655, 3.6633, 13.841], [9.138, 0.7694, 13.7579], [9.1383, 3.6127, 15.518], [1.82, -0.5239, 15.7408], [12.7962, 3.6595, 11.9657], [5.4829, -0.7806, 11.9849], [5.4866, -3.6315, 13.841], [12.7962, 0.5688, 13.9478], [12.7961, 3.5796, 15.5214], [5.4921, -0.524, 15.7408], [7.3041, -3.6339, 11.9553], [9.131, -0.7766, 11.9685], [9.141, -3.6491, 13.851], [16.4547, 0.7698, 13.7579], [7.314, -3.6819, 15.5179], [9.2224, -0.5196, 15.7347], [3.656, 1.5273, 11.9608], [10.9347, -1.5164, 13.8244], [3.6563, 1.5014, 15.5207], [7.3114, 1.5276, 11.9569], [14.6578, -1.5163, 13.8245], [7.3152, 1.4971, 15.5055], [10.9852, 1.5255, 11.9794], [9.1249, 5.809, 13.8781], [10.9119, 1.5721, 15.4703], [14.6072, 1.5255, 11.9796], [3.656, -1.4831, 13.877], [14.6806, 1.5721, 15.4702], [9.1409, -5.7672, 11.9567], [7.3274, -1.4857, 13.8781], [9.1371, -5.7974, 15.506]]}}}, {"form": 2, "energy, eV": {"r²SCAN": 0.42, "PBEsol": 0.36, "RPBE": 0.35}, "in r²SCAN": {"parts": [{"part": "Si vacancy", "site's depth under the top": 0.2}]}}, {"form": 3, "energy, eV": {"r²SCAN": 0.83, "PBEsol": 0.94, "RPBE": 0.79}, "in r²SCAN": {"parts": [{"part": "Si vacancy", "site's depth under the top": 0.2}], "other atoms far off any site, with that distance": [["Si", 1.99]]}}], "hops, with energies likewise": [{"hop": 1, "from form": 2, "to form": 3, "moves": ["Si goes 2.0 Å, from Si's site to off the sites"], "saddle, eV": {"r²SCAN": 1.04, "PBEsol": 1.01, "RPBE": 0.93}, "r²SCAN Vineyard prefactor from form 1, THz": 21.0}, {"hop": 2, "from form": 2, "to form": 1, "moves": ["Si goes 3.68 Å, from Si's site to Si's site"], "saddle, eV": {"r²SCAN": 1.53, "PBEsol": 1.43, "RPBE": 1.37}}, {"hop": 3, "from form": 1, "to form": 2, "moves": ["Si goes 4.02 Å, from Si's site to Si's site"], "saddle, eV": {"r²SCAN": 2.24, "PBEsol": 2.39, "RPBE": 2.0}, "r²SCAN Vineyard prefactor from form 1, THz": 38.0}], "directions": {"along [100]": {"the hops in one period of r²SCAN's route, each in some orientation and sense": [1, 1], "limiting hop": {"r²SCAN": 1, "PBEsol": 1, "RPBE": 1}, "migration barrier, eV": {"r²SCAN": 1.04, "PBEsol": 1.01, "RPBE": 0.93, "spread": "0.10 eV, or 10% of their mean size"}, "form 1 isn't on this route, whose barrier from its own lowest form is, in eV": {"r²SCAN": 0.61, "PBEsol": 0.65, "RPBE": 0.58}, "activation energy, with its formation, eV": {"r²SCAN": 2.02, "PBEsol": 2.06, "RPBE": 1.84, "spread": "0.22 eV, or 11% of their mean size"}, "rates": {"r²SCAN unstable mode, i THz": 3.8, "r²SCAN Vineyard prefactor from form 1, in the fixed cell, THz": 21.0, "log10 of the passages over one such saddle each way, per second, over the number of defects in the lowest form": {"100 °C": {"r²SCAN": -0.7, "PBEsol": -0.3, "RPBE": 0.7, "spread": 1.4}, "300 °C": {"r²SCAN": 4.2, "PBEsol": 4.5, "RPBE": 5.1, "spread": 0.9}, "400 °C": {"r²SCAN": 5.6, "PBEsol": 5.8, "RPBE": 6.3, "spread": 0.7}}}, "log10 of the defect's own diffusion coefficient at 300 °C, in cm²/s": {"r²SCAN": -11.0, "PBEsol": -10.7, "RPBE": -10.1}, "log10 of δD, in cm³/s": {"100 °C": {"r²SCAN": -37.2, "PBEsol": -37.7, "RPBE": -34.8, "spread": 2.9}, "300 °C": {"r²SCAN": -27.7, "PBEsol": -28.0, "RPBE": -26.1, "spread": 1.9}, "400 °C": {"r²SCAN": -25.0, "PBEsol": -25.3, "RPBE": -23.7, "spread": 1.6}}, "limiting saddle, in r²SCAN": {"moving atoms": [{"element": "Si", "off the straight line": 0.17, "neighbours": {"Si": "1 at 2.34, 1 at 2.75", "Hf": "1 at 2.72, 1 at 2.74"}, "Bader charge": -0.48}], "structure": {"elements, in order": "Si30Hf15Si29Hf15", "positions": [[12.7962, -3.644, 6.5], [1.828, 0.7756, 6.5], [10.9682, -3.6508, 8.3207], [12.7962, -0.7756, 8.3207], [12.7962, -3.644, 10.1414], [1.828, 0.7756, 10.1414], [7.3121, 3.6508, 6.5], [5.4841, 0.7756, 6.5], [5.4841, 3.644, 8.3207], [16.4523, -0.7756, 8.3207], [7.3121, 3.6508, 10.1414], [5.4841, 0.7756, 10.1414], [10.9682, 3.6508, 6.5], [9.1402, 0.7756, 6.5], [9.1402, 3.644, 8.3207], [1.828, -0.7756, 8.3207], [10.9682, 3.6508, 10.1414], [9.1402, 0.7756, 10.1414], [5.4841, -3.644, 6.5], [12.7962, 0.7756, 6.5], [12.7962, 3.644, 8.3207], [5.4841, -0.7756, 8.3207], [5.4841, -3.644, 10.1414], [12.7962, 0.7756, 10.1414], [9.1402, -3.644, 6.5], [16.4523, 0.7756, 6.5], [7.3121, -3.6508, 8.3207], [9.1402, -0.7756, 8.3207], [9.1402, -3.644, 10.1414], [16.4523, 0.7756, 10.1414], [10.9682, -1.5429, 6.5], [3.6561, 1.5429, 8.3207], [10.9682, -1.5429, 10.1414], [14.6242, -1.5429, 6.5], [7.3121, 1.5429, 8.3207], [14.6242, -1.5429, 10.1414], [9.1402, 5.7519, 6.5], [10.9682, 1.5429, 8.3207], [9.1402, 5.7519, 10.1414], [3.6561, -1.5429, 6.5], [14.6242, 1.5429, 8.3207], [3.6561, -1.5429, 10.1414], [7.3121, -1.5429, 6.5], [9.1402, -5.7519, 8.3207], [7.3121, -1.5429, 10.1414], [10.9434, -3.6272, 11.9834], [12.7874, -0.8026, 11.9688], [12.7827, -3.6459, 13.6806], [1.8088, 0.8223, 13.7942], [12.8623, -0.6318, 15.7851], [5.4836, 3.6636, 11.98], [16.4703, -0.7959, 11.9581], [7.3235, 3.6561, 13.8669], [5.5097, 0.7834, 13.7769], [4.6585, 4.0828, 15.7485], [16.4173, -0.5355, 15.7241], [9.117, 3.6652, 12.0037], [1.8289, -0.7544, 11.997], [10.9777, 3.6459, 13.8761], [9.1683, 0.7556, 13.7653], [9.142, 3.5905, 15.5361], [1.8298, -0.4047, 15.7848], [12.7918, 3.6661, 11.9738], [5.4803, -0.7739, 11.988], [5.4584, -3.6452, 13.8539], [12.7971, 0.6884, 13.7901], [12.7929, 3.6022, 15.539], [5.4768, -0.4575, 15.7633], [7.332, -3.6299, 12.0011], [9.1365, -0.7937, 11.9792], [9.1462, -3.6546, 13.8784], [16.4226, 0.7483, 13.7432], [7.2985, -3.6953, 15.5129], [9.1474, -0.5213, 15.7429], [3.6543, 1.537, 11.9712], [10.9503, -1.501, 13.8401], [3.7066, 1.5523, 15.4825], [7.3189, 1.5302, 11.9657], [14.6557, -1.4883, 13.8029], [7.3969, 1.4944, 15.5022], [10.9751, 1.5267, 11.9606], [9.151, 5.819, 13.8865], [10.9971, 1.4902, 15.5125], [14.6085, 1.5305, 11.9547], [3.6452, -1.4647, 13.8874], [14.5987, 1.5067, 15.4915], [9.1407, -5.7539, 11.959], [7.2932, -1.4822, 13.8922], [9.0052, -5.8151, 15.4956]]}}}, "across [100]": {"the hops in one period of r²SCAN's route, each in some orientation and sense": [3, 2], "limiting hop": {"r²SCAN": 3, "PBEsol": 3, "RPBE": 3}, "migration barrier, eV": {"r²SCAN": 2.24, "PBEsol": 2.39, "RPBE": 2.0, "spread": "0.39 eV, or 17% of their mean size"}, "activation energy, with its formation, eV": {"r²SCAN": 3.22, "PBEsol": 3.44, "RPBE": 2.91, "spread": "0.53 eV, or 17% of their mean size"}, "rates": {"r²SCAN unstable mode, i THz": 2.5, "r²SCAN Vineyard prefactor from form 1, in the fixed cell, THz": 38.0, "log10 of the passages over one such saddle each way, per second, over the number of defects in the lowest form": {"100 °C": {"r²SCAN": -16.7, "PBEsol": -18.7, "RPBE": -13.5, "spread": 5.2}, "300 °C": {"r²SCAN": -6.1, "PBEsol": -7.4, "RPBE": -4.0, "spread": 3.4}, "400 °C": {"r²SCAN": -3.2, "PBEsol": -4.3, "RPBE": -1.4, "spread": 2.9}}}, "log10 of the defect's own diffusion coefficient at 300 °C, in cm²/s": {"r²SCAN": -20.4, "PBEsol": -21.7, "RPBE": -18.3}, "log10 of δD, in cm³/s": {"100 °C": {"r²SCAN": -52.3, "PBEsol": -55.2, "RPBE": -48.1, "spread": 7.1}, "300 °C": {"r²SCAN": -37.1, "PBEsol": -39.0, "RPBE": -34.4, "spread": 4.6}, "400 °C": {"r²SCAN": -32.9, "PBEsol": -34.5, "RPBE": -30.6, "spread": 3.9}}, "limiting saddle, in r²SCAN": {"moving atoms": [{"element": "Si", "off the straight line": 1.4, "neighbours": {"Hf": "2 at 2.54", "Si": "1 at 3.06"}, "Bader charge": -0.71}], "structure": {"elements, in order": "Si30Hf15Si29Hf15", "positions": [[12.7962, -3.644, 6.5], [1.828, 0.7756, 6.5], [10.9682, -3.6508, 8.3207], [12.7962, -0.7756, 8.3207], [12.7962, -3.644, 10.1414], [1.828, 0.7756, 10.1414], [7.3121, 3.6508, 6.5], [5.4841, 0.7756, 6.5], [5.4841, 3.644, 8.3207], [16.4523, -0.7756, 8.3207], [7.3121, 3.6508, 10.1414], [5.4841, 0.7756, 10.1414], [10.9682, 3.6508, 6.5], [9.1402, 0.7756, 6.5], [9.1402, 3.644, 8.3207], [1.828, -0.7756, 8.3207], [10.9682, 3.6508, 10.1414], [9.1402, 0.7756, 10.1414], [5.4841, -3.644, 6.5], [12.7962, 0.7756, 6.5], [12.7962, 3.644, 8.3207], [5.4841, -0.7756, 8.3207], [5.4841, -3.644, 10.1414], [12.7962, 0.7756, 10.1414], [9.1402, -3.644, 6.5], [16.4523, 0.7756, 6.5], [7.3121, -3.6508, 8.3207], [9.1402, -0.7756, 8.3207], [9.1402, -3.644, 10.1414], [16.4523, 0.7756, 10.1414], [10.9682, -1.5429, 6.5], [3.6561, 1.5429, 8.3207], [10.9682, -1.5429, 10.1414], [14.6242, -1.5429, 6.5], [7.3121, 1.5429, 8.3207], [14.6242, -1.5429, 10.1414], [9.1402, 5.7519, 6.5], [10.9682, 1.5429, 8.3207], [9.1402, 5.7519, 10.1414], [3.6561, -1.5429, 6.5], [14.6242, 1.5429, 8.3207], [3.6561, -1.5429, 10.1414], [7.3121, -1.5429, 6.5], [9.1402, -5.7519, 8.3207], [7.3121, -1.5429, 10.1414], [10.9713, -3.6275, 11.9519], [12.7962, -0.6948, 12.0232], [12.7962, -3.6013, 13.8911], [1.8474, 0.7738, 13.7514], [10.9577, -3.6641, 15.5146], [5.481, 3.6673, 11.9519], [16.4676, -0.7924, 11.9572], [7.2869, 3.6516, 13.8162], [5.4647, 0.7739, 13.7514], [5.4946, 3.6307, 15.5146], [16.4574, -0.5638, 15.7143], [9.1845, 3.6567, 11.9925], [1.8382, -0.7892, 11.9752], [10.9434, 3.6582, 13.8441], [9.0929, 0.7238, 13.7398], [9.079, 3.649, 15.4947], [1.8351, -0.5056, 15.7221], [12.7962, 3.6514, 12.0229], [5.474, -0.7892, 11.9753], [5.5089, -3.6366, 13.8441], [12.7962, 0.5668, 14.1199], [12.7962, 1.4321, 17.0553], [5.477, -0.5055, 15.7222], [7.2677, -3.6381, 11.9925], [9.1248, -0.7925, 11.9572], [9.1654, -3.6432, 13.8162], [16.4995, 0.7239, 13.7398], [7.3734, -3.6459, 15.4947], [9.1349, -0.5638, 15.7144], [3.6561, 1.5377, 11.9462], [10.9408, -1.4875, 13.8286], [3.656, 1.5239, 15.51], [7.3008, 1.5344, 11.9459], [14.6517, -1.4875, 13.8286], [7.2736, 1.5115, 15.4845], [10.997, 1.5204, 12.0088], [9.143, 5.8118, 13.8568], [10.7449, 1.5448, 15.5554], [14.5954, 1.5204, 12.0088], [3.6561, -1.4861, 13.8455], [14.8474, 1.5449, 15.5554], [9.1515, -5.7604, 11.9459], [7.3092, -1.483, 13.8568], [9.1787, -5.7834, 15.4845]]}}}}, "for reference, copper's vacancy on (111), calculated alike": {"migration barrier, eV": {"r²SCAN": 0.74, "PBEsol": 0.75, "RPBE": 0.63}, "activation energy, with its formation, eV": {"r²SCAN": 1.61, "PBEsol": 1.68, "RPBE": 1.35}}, "doubts": ["Some of these results are doubtful; see the notes after them."], "notes_on_the_results": {"doubts": ["In r²SCAN the Si adatom on (001) forms for under 0.15 eV, so in equilibrium this face wouldn't stay as it was cut."]}, "run_times": ["r²SCAN relaxation of the crystal, and its stresses in each functional, in the DFT code (6 atoms): 218 s on 16 vCPUs (AMD EPYC).", "r²SCAN relaxation of the clean face in the DFT code (18 atoms): 16 s on 16 vCPUs (AMD EPYC).", "r²SCAN relaxation, 4 runs (89 to 90 atoms): 9 to 11 s each on one H100.", "r²SCAN single point, with a search for lower electronic states, in the DFT code (90 atoms): 417 s on 16 vCPUs (Intel Xeon).", "PBEsol single point, with a search for lower electronic states, in the DFT code, 7 runs (89 to 90 atoms): 15 to 24 s each on one H100.", "RPBE single point, with a search for lower electronic states, in the DFT code, 7 runs (89 to 90 atoms): 14 to 24 s each on one H100.", "r²SCAN vibrations in the DFT code (90 atoms): 61 s on one H100.", "search for forms and paths on a learned potential (89 atoms): 777 s on 16 vCPUs (AMD EPYC).", "r²SCAN single points on proposed structures in the DFT code, 5 runs (89 atoms): 170 to 431 s each on 16 vCPUs (AMD EPYC, AMD EPYC 9755, Intel Xeon).", "r²SCAN climbing-image elastic band in the DFT code, 3 runs (89 atoms): 22 to 51 s each on one H100.", "r²SCAN single point, with a search for lower electronic states, in the DFT code, 6 runs (89 atoms): 21 to 34 s each on one H100.", "r²SCAN vibrations, for some of the atoms, in the DFT code, 7 runs (89 atoms): 113 to 172 s each on one H100."]}